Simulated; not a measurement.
{"formula": "BaIr2In9", "space_group": "P6/mmm", "property": "surface energy and work function", "of": {"face": "(1 0 -1 0)", "termination": "half a plane of BaIn, with 2 In at 1.60 Å beneath it as cut"}, "method": {"name": "r²SCAN on a slab", "program": "dft", "known_error": "In our r²SCAN tests, work functions were 0.2 eV too low on average and up to 0.7 (37 faces of 16 crystals), and five elements' mean surface energies within 21% of measurement; compounds' are untested."}, "notes": ["The surface stress is rough: in our test on one face of a metal, it went from 0.8 to 1.9 N/m with the mesh and the thickness.", "The cut leaves half of one plane on each side, and a face that ends in a whole plane can have very different values.", "The slab is bare and stoichiometric. A learned potential (PET-OMat) chose its cut and starting positions, from which r²SCAN relaxed it. A reconstruction may have been missed, and no other thickness was tried.", "The values leave out spin–orbit coupling."], "caution": "Some of these results are doubtful; see the notes after them.", "structure": {"cell": {"a": 8.92, "c": 4.33}, "sites": [["Ba", "1a", 0, 0, 0], ["Ir", "2c", "1/3", "2/3", 0], ["In", "3f", 0.5, 0, 0], ["In", "6m", 0.2075, 0.415, 0.5]], "relaxed_in": "r²SCAN", "starting_structure": "a measured one from the Crystallography Open Database", "slab": {"atoms": 48, "thickness_A": 15.4, "surface_cell": {"a": 8.66, "b": 9.92, "gamma": 64.1}}}, "values": {"surface_energy_J_per_m2": 0.77, "work_function_eV": 3.29, "tensile_surface_stress_averaged_over_directions_N_per_m": 0.5, "outer_atoms_move_out_from_slab_middle_A": {"In": -0.04, "Ba": -0.59}}, "ground_state": {"method": "r²SCAN", "program": "dft", "energy_above_hull_meV_per_atom": 0, "magnetic_order": "none"}, "notes_on_the_results": {"notes": ["Relaxing moves In atoms by up to 1.1 Å, so the values are of a face that has rearranged, and may no longer end as it was cut.", "The cut breaks 15.5 Ba–In (3.87 Å), 15.5 In–In (3.18 to 3.21 Å), 2.6 Ba–Ba (4.33 Å) and 2.6 Ir–In (2.57 Å) bonds per nm², for the two new faces together.", "Another cut of this face gives 0.78 J/m², as the mean of its two sides."]}, "run_times": {"this_property": ["The learned potential PET-OMat, first guess at the structure, which DFT may not use (12 atoms): 11 s on 4 vCPUs (AMD EPYC).", "The learned potential PET-OMat, screening and relaxations of candidate slabs, 4 runs (at most 112 atoms): from 75 s (1 face) to 6.2 min (9 faces) on 16 vCPUs, summing to 10 min.", "r²SCAN relaxation in a fixed cell, 7 runs (cell with vacuum): from 30 s (36 atoms, 25 k-points, 5 steps) to 3.2 min (48 atoms, 25 k-points, 6 steps) on 16 vCPUs (AMD EPYC), summing to 11 min.", "r²SCAN single point, 11 runs: from 14 s (12 atoms, 735 k-points) to 2.6 min (48 atoms, 49 k-points, cell with vacuum) on 16 vCPUs (AMD EPYC), summing to 10 min.", "Together these used 8.4 vCPU-hours.", "These runs were for 7 cuts of its faces together."]}}